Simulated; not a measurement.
{"formula": "Cu5Au4Ga", "space_group": "P-1", "property": "relaxed structure and formation energy", "method": {"name": "r²SCAN", "program": "our DFT code", "known_error": "On alloys and other crystals with few anions or none in our tests, it missed measured formation enthalpies by 0.05 eV per atom and volumes by 1.5% on average. Its competing phases and elements may have used any of our builds. Put on one zero, their energies agreed within 0.13 meV per atom in nine of ten, but about one magnetic run in fifty ended in another state."}, "notes": ["A learned potential took the relaxation's first steps, and DFT finished it. No distortion of lower symmetry was looked for, except any that an order of spins or orbitals brings, so the crystal may be unstable against one.", "The values with spin–orbit coupling rest on a further run, with no atom moved. All the others leave it out. In our tests on six compounds, our DFT code and VASP differed by 0.01 eV per atom on average in the coupling's effect on the formation energy.", "The hull is built from a list of measured and predicted phases of these elements, in the same method. Most of those were relaxed by a learned potential and then loosely by DFT, which in a few left the potential's cell as it was.", "In our tests the cohesive energies of 22 transition metals missed by 0.4 eV per atom on average, and a compound carries its elements' errors in proportion.", "The states at the Fermi level are averaged over about 0.1 eV.", "A label such as Cu1 counts that element's sites, in the structure's order.", "The formation energy is relative to fcc Cu, fcc Au and α-Ga.", "Our list of phases has no other structure of this formula, so none was compared."], "values": {"formation_energy_eV_per_atom": -0.061, "energy_above_hull_meV_per_atom": 21, "cohesive_energy_eV_per_atom": 3.66, "band_gap_eV": 0.0, "states_at_fermi_level_per_eV_per_atom": 0.29, "unenhanced_sommerfeld_coefficient_mJ_per_K2_per_mol_of_atoms": 0.68, "density_g_per_cm3": 13.63, "volume_Å3_per_atom": 14.32, "magnetic_order": "none", "formation_energy_with_spin_orbit_eV_per_atom": -0.073, "band_gap_with_spin_orbit_eV": 0.0, "states_at_fermi_level_with_spin_orbit_per_eV_per_atom": 0.29, "dimensions_of_bonding": 3, "is_polar": false, "nearest_neighbours_Å": {"Au–Ga": 2.62, "Cu–Au": 2.64, "Cu–Cu": 2.64}, "neighbours": {"Cu1": "6 Cu (2 at 2.64, 2 at 2.67 and 2 at 2.68 Å), 2 Ga at 2.69 Å and 4 Au (2 at 2.70 and 2 at 2.72 Å) [cuboctahedron]", "Cu2": "7 Au at 2.64 to 2.81 Å, 4 Cu at 2.64 to 2.99 Å and 1 Ga at 2.78 Å [cuboctahedron]", "Cu3": "6 Au at 2.64 to 2.77 Å, 5 Cu at 2.67 to 2.87 Å and 1 Ga at 2.81 Å [cuboctahedron]", "Au1": "1 Ga at 2.63 Å, 8 Cu at 2.64 to 2.81 Å and 3 Au (1 at 2.82, 1 at 2.83 and 1 at 2.88 Å) [cuboctahedron]", "Au2": "2 Ga at 2.62 and 2.83 Å, 7 Cu at 2.64 to 2.75 Å and 3 Au (1 at 2.83, 1 at 2.88 and 1 at 2.89 Å) [cuboctahedron]", "Ga": "6 Au (2 at 2.62, 2 at 2.63 and 2 at 2.83 Å) and 6 Cu (2 at 2.69, 2 at 2.78 and 2 at 2.81 Å) [cuboctahedron]"}, "lowest_mixture_of_other_formulas": [{"formula": "Cu3Au", "space_group": "Pm-3m", "share_of_atoms": 0.4, "formation_energy_eV_per_atom": -0.041, "structure_is_from": "the Materials Project"}, {"formula": "CuAu", "space_group": "P4/mmm", "share_of_atoms": 0.4, "formation_energy_eV_per_atom": -0.055, "structure_is_from": "the Materials Project"}, {"formula": "AuGa", "space_group": "Pnma", "share_of_atoms": 0.2, "formation_energy_eV_per_atom": -0.219, "structure_is_from": "the Materials Project"}], "energy_above_that_mixture_meV_per_atom": 21}, "structure": {"cell": {"a": 4.625, "b": 5.384, "c": 6.233, "alpha": 76.44, "beta": 74.42, "gamma": 77.12}, "sites": [["Cu", "1a", 0, 0, 0], ["Cu", "2i", 0.216, 0.2894, 0.6082], ["Cu", "2i", 0.4042, 0.0942, 0.193], ["Au", "2i", 0.1939, 0.8023, 0.6128], ["Au", "2i", 0.3713, 0.6085, 0.2036], ["Ga", "1c", 0, 0.5, 0]], "relaxed_in": "r²SCAN", "before_relaxation": {"source": "a calculated one from the Alexandria database", "space_group": "P-1", "cell": {"a": 4.672, "b": 5.465, "c": 6.299, "alpha": 77.17, "beta": 74.44, "gamma": 77.28}, "sites": [["Cu", "1a", 0, 0, 0], ["Cu", "2i", 0.2169, 0.2873, 0.6046], ["Cu", "2i", 0.4074, 0.0933, 0.193], ["Au", "2i", 0.1909, 0.8006, 0.614], ["Au", "2i", 0.3728, 0.6095, 0.2035], ["Ga", "1c", 0, 0.5, 0]]}}, "notes_on_the_results": {"notes": ["The relaxed crystal is itself among the listed phases, one from Alexandria.", "No lower state came from starting with parallel spins."]}, "run_times": {"relaxation_and_ground_state": ["The learned potential PET-MAD, first guess at the structure, which DFT may not use (10 atoms): 10 s on 4 vCPUs (Intel Xeon).", "Our DFT code, r²SCAN single point (10 atoms, 60 k-points, spin-polarised): 18 s on 4 vCPUs (AMD EPYC).", "Our DFT code, r²SCAN single point, 4 runs (10 atoms): from 9 s (240 k-points, light settings) to 24 s (648 k-points) on 16 vCPUs (AMD EPYC), summing to 62 s.", "Our DFT code, r²SCAN relaxation, 2 runs (10 atoms, 6 steps): 22 s (270 k-points) and 44 s (648 k-points) on 16 vCPUs (AMD EPYC).", "Our DFT code, r²SCAN single point with band energies (10 atoms, 360 k-points, bands at 754 k-points): 30 s on 16 vCPUs (AMD EPYC).", "Our DFT code, r²SCAN single point with density of states (10 atoms, 140 k-points, 1,120-point k-mesh for the density of states): 11 s on 16 vCPUs (AMD EPYC).", "Our DFT code, r²SCAN+SOC single point with density of states (10 atoms, 140 k-points, 1,120-point k-mesh for the density of states): 83 s on 16 vCPUs (AMD EPYC).", "Together these used 69 vCPU-minutes."]}}